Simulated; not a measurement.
{"formula": "Na2ZrSe3", "space_group": "C2/m", "property": "relaxed structure and formation energy", "method": {"name": "r²SCAN", "program": "dft", "known_error": "On compounds other than oxides and halides in our tests, it missed measured formation enthalpies by 0.06 eV per atom and volumes by 1.6% on average. Its competing phases and elements may have used one too. Put on one zero, their energies agreed within 0.13 meV per atom in nine of ten, but about one magnetic run in fifty ended in another state."}, "notes": ["A learned potential took the relaxation's first steps, and DFT finished it. No distortion of lower symmetry was looked for, except any that an order of spins or orbitals brings, so the crystal may be unstable against one.", "The hull is built from a list of measured and predicted phases of these elements, in the same method. Most of those were relaxed by a learned potential and then loosely by DFT, which in a few left the potential's cell as it was.", "In our tests the cohesive energies of 22 transition metals missed by 0.4 eV per atom on average, and a compound carries its elements' errors in proportion.", "A label such as Na1 counts that element's sites, in the structure's order.", "The formation energy is relative to bcc Na, ω-Zr (lower in r²SCAN than its usual form) and trigonal Se.", "The gap in r²SCAN is typically 20 to 30% too narrow, by our tests."], "structure": {"cell": {"a": 6.955, "b": 12.061, "c": 7.247, "beta": 108.88}, "sites": [["Na", "2a", 0, 0, 0], ["Na", "2d", 0, 0.5, 0.5], ["Na", "4g", 0, 0.3425, 0], ["Zr", "4h", 0, 0.1686, 0.5], ["Se", "4i", 0.2157, 0, 0.7238], ["Se", "8j", 0.244, 0.1801, 0.2747]], "relaxed_in": "r²SCAN", "before_relaxation": {"source": "a measured one from the Crystallography Open Database", "space_group": "C2/m", "cell": {"a": 6.925, "b": 12.01, "c": 7.257, "beta": 108.81}, "sites": [["Na", "2a", 0, 0, 0], ["Na", "2d", 0, 0.5, 0.5], ["Na", "4g", 0, 0.3429, 0], ["Zr", "4h", 0, 0.1684, 0.5], ["Se", "4i", 0.2149, 0, 0.7228], ["Se", "8j", 0.2439, 0.1804, 0.2756]]}}, "values": {"formation_energy_eV_per_atom": -1.549, "energy_above_hull_meV_per_atom": 0, "cohesive_energy_eV_per_atom": 4.12, "band_gap_eV": 1.69, "gap_is_direct": false, "least_direct_gap_eV": 1.85, "density_g_per_cm3": 4.32, "volume_Å3_per_atom": 23.96, "magnetic_order": "none", "dimensions_of_bonding": 3, "is_polar": false, "nearest_neighbours_Å": {"Zr–Se": 2.7, "Na–Se": 2.86}, "neighbours": {"Na1": "6 Se (2 at 2.86 and 4 at 3.06 Å) [NaSe₆ octahedron, angles 81 to 99°]", "Na2": "6 Se at 2.94 Å [NaSe₆ octahedron, angles 85 to 95°]", "Na3": "6 Se (2 at 2.91, 2 at 2.99 and 2 at 3.08 Å) [NaSe₆ octahedron, angles 80 to 101°]", "Zr": "6 Se (2 at 2.70, 2 at 2.71 and 2 at 2.73 Å) [ZrSe₆ octahedron, angles 84 to 95°]", "Se1": "2 Zr at 2.73 Å and 4 Na (1 at 2.86, 1 at 2.94 and 2 at 2.99 Å)", "Se2": "2 Zr at 2.70 and 2.71 Å and 4 Na at 2.91 to 3.08 Å"}, "shortest_distances_of_other_pairs_Å": {"Na–Na": 3.8, "Zr–Zr": 3.99, "Na–Zr": 4.0}, "lowest_mixture_of_other_formulas": [{"formula": "Na5Zr3Se8", "space_group": "R-3m", "share_of_atoms": 0.889, "formation_energy_eV_per_atom": -1.524, "structure_is_from": "Alexandria"}, {"formula": "Na2Se2", "space_group": "P6_3/mmc", "share_of_atoms": 0.111, "formation_energy_eV_per_atom": -0.997, "structure_is_from": "the Materials Project"}], "energy_above_that_mixture_meV_per_atom": -84}, "measured": ["Measured at an unlisted temperature: a = 6.925 Å, b = 12.010 Å, c = 7.257 Å and β = 108.81° (Zeitschrift für Naturforschung B 56, 1322, 2001; COD 7222528). The relaxed volume is 0.7% larger. In the measured cell, the relaxed fractional coordinates put every atom within 0.01 Å of its measured place.", "Measured: volume 23.81 Å³/atom (diffraction)."], "notes_on_the_results": {"notes": ["Through their 6 Se, Na1 and Na3 each share edges with 8 Na and 4 Zr, and corners with 2 Na (Na–Se–Na 170 to 171°) and 4 Zr. Through its 6 Se, Na2 shares edges with 6 Na and 6 Zr, and corners with 6 Na (Na–Se–Na 170 to 171°). Through its 6 Se, Zr shares edges with 9 Na and 3 Zr, and corners with 6 Na.", "Learned potentials relaxed some other structures of this formula and put them higher, and DFT didn't calculate them. The nearest is in space group Cmcm, and is estimated to lie about 115 meV per atom higher.", "The relaxed crystal is itself among the listed phases, one from the Materials Project, and the Materials Project or the COD lists a sample in its space group.", "No moments survive from a start with parallel spins.", "The band gap is indirect, from Γ to the zone-boundary point k = (0, 1, 0). The least direct gap lies at the zone-boundary point k = (0, 1, 0). Here k is in the reciprocal axes of the conventional cell."]}, "run_times": {"relaxation_and_ground_state": ["r²SCAN single point, 2 runs (12 atoms): 22 s (135 k-points) and 29 s (36 k-points, spin-polarised) on 4 vCPUs (AMD EPYC).", "r²SCAN relaxation (12 atoms, 36 k-points, 4 steps): 15 s on 4 vCPUs (AMD EPYC).", "r²SCAN single point with band energies (12 atoms, 36 k-points, bands at 79 k-points): 11 s on 16 vCPUs (AMD EPYC).", "r²SCAN single point with band energies (12 atoms, 36 k-points, bands at 10 k-points): 10 s on 4 vCPUs (AMD EPYC).", "Together these used 8.0 vCPU-minutes."]}}